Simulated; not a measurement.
{"material": "Au(001) on ZnAl₂O₄(001) (spinel structure)", "family": "metal films on oxides and halides", "design": {"metal": "Au(001)", "substrate": "ZnAl2O4(001)"}, "interface": "Au(001) on ZnAl₂O₄(001) (spinel structure)", "metal_structure": "fcc", "model": "A clean film on a clean face, at 0 K. It is strained to a common cell with at least six of its atoms to a layer, and never to a smaller one or a multiple of that, even where the two lattices match, so it usually meets the face at many different sites. The work of adhesion is the work to part them, or twice the metal's surface energy if that is less. The contact angle follows from it by the Young–Dupré equation.", "method": "r²SCAN+rVV10 with PAW at 450 eV, in the DFT code. The learned potential PET-MAD searched for the face's reconstruction and the film's placing, and DFT relaxed the lowest that it found, with the ceramic's lower half held and the film's outer layers rigid. There is no dipole correction. Each material's crystal and surface energy, and an insulator's band edges, were calculated once beforehand, and aren't among this design's timed runs.", "check_against_measurements": {"summary": "The work of adhesion was compared with published wetting, mostly read at second hand (Harding 1970, Ogino 1973, Li 1992, Gladkikh 2015, and others). Nearly all is of liquid drops, whose works were divided by 0.78, the median ratio of the liquids' measured tensions to the calculated surface energies. On 46 pairs, changes were 0.73 J/m² off, against 0.84 for predicting none, but changes of substrate alone were no better than predicting none, and Fe, Co and Ni on silica came out about 1 J/m² too low. So the least change is supported only for a change of metal. A single contact angle, fitted to all pairs, does better, at 0.60. Pairs that reacted in the laboratory were left out, though some are allowed here, such as Ti on MgO. The angle was not scored, and the height and the barrier are unchecked. Three pairs that were found later, on Y₂O₃ and BaTiO₃, were missed by 0.4 to 0.6 J/m², and leave those figures nearly as they are. Only 16 of the listed crystals were compared, so the rest are unchecked, as are films of Sb, Bi and compounds.", "properties": {"work of adhesion": {"bar": "missed, with an error in a change of 0.73 J/m² where at most 0.45 was allowed, and 73% of signs right where 80% were needed", "least_change_taken_as_resolved": "0.8 J/m²"}}, "failed": {"a work of adhesion's change between two substrates": "an error in a change of 0.68 J/m², against a bar of 0.45 and 0.60 for predicting no change"}}, "warnings": ["This face is polar, so half of its outermost plane was moved to the slab's other side. A real one may be compensated otherwise."], "work_of_adhesion_J_per_m2": 0.77, "work_to_part_J_per_m2": 0.77, "work_to_part_before_sides_relax_J_per_m2": 0.83, "work_to_part_by_PET_MAD_J_per_m2": 0.26, "given_back_as_sides_relax_J_per_m2": {"film": 0.0, "ceramic": 0.05}, "contact_angle_degrees": 116, "metal_surface_energy_J_per_m2": 1.39, "ceramic_surface_energy_mean_of_both_faces_J_per_m2": 1.85, "first_layer_above_highest_ceramic_atom_angstrom": 2.6, "first_layer_to_nearest_ceramic_atom": {"Au–Zn": {"least_angstrom": 3.24, "mean_angstrom": 3.48, "film_atoms": 8, "film_atoms_near_the_least": 6, "near_means_within_angstrom": 0.35}, "Au–O": {"least_angstrom": 2.61, "mean_angstrom": 2.73, "film_atoms": 8, "film_atoms_near_the_least": 8, "near_means_within_angstrom": 0.35}, "Au–Al": {"least_angstrom": 3.37, "mean_angstrom": 3.44, "film_atoms": 8, "film_atoms_near_the_least": 8, "near_means_within_angstrom": 0.35}}, "in_the_top_angstrom_of_a_cell_of_the_bare_face": "8 O, 2 Zn and 4 Al", "area_angstrom2": 65.0, "film_principal_strains": [-0.0169, -0.0169], "angle_as_laid_between_film_shortest_in_plane_bond_and_face_shortest_repeat_degrees": 45.0, "k_mesh": [3, 3, 1], "electron_barrier_with_HSE06_edges_eV": 2.66, "ceramic_HSE06_gap_on_its_mesh_eV": 6.05, "barrier_range_over_the_middle_atoms_eV": 0.7, "barrier_definition": "The bulk's HSE06 conduction edge, lined up on the electrostatic potential at the slab's middle atoms, less the slab's r²SCAN+rVV10 Fermi level. The range is the span of those atoms' line-ups. That span is between single sites of a thin, relaxed slab, and isn't the mean's error. In 173 test designs the innermost atoms alone moved the mean by at most about 0.25 eV.", "bulk_HSE06_and_r2SCAN_edges_seconds_on_16_CPUs": 11, "registry": "Every atom of the first layer ends atop one O of the ceramic, within 0.36 Å sideways.", "structure_relaxed_by_PET_MAD": {"cell_angstrom": [[5.701, 5.701, 0.0], [-5.701, 5.701, 0.0], [0.0, 0.0, 26.451]], "elements": ["Zn", "O", "O", "O", "O", "Al", "Al", "Al", "Al", "O", "O", "O", "O", "Zn", "Zn", "O", "O", "O", "O", "Al", "Al", "Al", "Al", "O", "O", "O", "O", "Zn", "Zn", "O", "O", "O", "O", "Al", "Al", "Al", "Al", "O", "O", "O", "O", "Zn", "Zn", "O", "O", "O", "O", "Al", "Al", "Al", "Al", "O", "O", "O", "O", "Zn", "Au", "Au", "Au", "Au", "Au", "Au", "Au", "Au", "Au", "Au", "Au", "Au", "Au", "Au", "Au", "Au", "Au", "Au", "Au", "Au", "Au", "Au", "Au", "Au", "Au", "Au", "Au", "Au", "Au", "Au", "Au", "Au"], "positions_angstrom": [[-1.383, 1.423, 5.756], [-0.003, 11.272, 5.501], [0.003, 5.433, 5.569], [-0.006, 8.817, 5.57], [0.001, 2.979, 5.5], [-1.391, 9.946, 5.832], [-1.383, 4.301, 5.815], [1.389, 4.306, 5.831], [1.381, 9.949, 5.815], [2.937, 5.52, 5.778], [-2.939, 5.522, 5.758], [2.761, 3.028, 5.777], [-2.764, 3.028, 5.759], [1.392, 1.43, 5.75], [-0.0, 7.126, 6.504], [1.598, 4.288, 7.665], [-4.108, 4.261, 7.643], [4.101, 4.26, 7.666], [-1.594, 4.288, 7.643], [-2.833, 8.549, 7.783], [2.829, 8.551, 7.751], [2.831, 5.701, 7.784], [-2.83, 5.699, 7.75], [-1.552, 7.122, 7.805], [4.068, 7.128, 7.784], [-4.069, 7.121, 7.783], [1.55, 7.128, 7.806], [-0.0, 9.976, 8.729], [-0.0, 4.276, 8.729], [-2.848, 8.342, 9.686], [2.848, 8.424, 9.652], [-2.847, 5.828, 9.652], [2.848, 5.909, 9.688], [-4.273, 7.113, 9.661], [1.426, 7.138, 9.694], [-1.425, 7.113, 9.695], [-1.427, 1.436, 9.661], [-0.019, 2.676, 9.805], [0.021, 8.384, 9.829], [0.021, 0.171, 9.806], [-0.02, 5.867, 9.83], [2.857, 5.712, 11.781], [-2.85, 4.274, 10.894], [-1.251, 7.21, 11.693], [-1.246, 1.348, 11.675], [1.25, 1.504, 11.675], [1.249, 7.046, 11.692], [0.043, 11.376, 11.647], [-0.035, 5.668, 11.666], [0.036, 8.585, 11.664], [-0.037, 2.875, 11.645], [1.284, 4.272, 11.927], [1.187, 9.979, 11.899], [-1.279, 9.983, 11.931], [-1.184, 4.271, 11.897], [2.847, 2.861, 11.761], [1.538, 15.55, 14.63], [1.54, 12.704, 14.629], [-1.315, 18.395, 14.638], [-1.331, 15.55, 14.608], [-1.319, 12.702, 14.636], [4.384, 15.546, 14.638], [-4.156, 15.555, 14.601], [1.545, 18.404, 14.626], [2.951, 16.984, 16.758], [2.95, 14.136, 16.757], [0.106, 19.837, 16.747], [0.1, 16.981, 16.748], [0.097, 14.138, 16.748], [0.105, 11.282, 16.748], [-2.751, 16.979, 16.746], [-2.752, 14.142, 16.745], [1.521, 15.568, 18.901], [1.521, 12.718, 18.901], [-1.329, 18.418, 18.901], [-1.329, 15.568, 18.901], [-1.329, 12.718, 18.901], [4.372, 15.568, 18.901], [-4.179, 15.568, 18.901], [1.521, 18.418, 18.901], [2.947, 16.993, 20.951], [2.947, 14.143, 20.951], [0.096, 19.844, 20.951], [0.096, 16.993, 20.951], [0.096, 14.143, 20.951], [0.096, 11.293, 20.951], [-2.754, 16.993, 20.951], [-2.754, 14.143, 20.951]]}, "structure_relaxed_by_DFT": {"cell_angstrom": [[5.701, 5.701, 0.0], [-5.701, 5.701, 0.0], [0.0, 0.0, 26.451]], "elements": ["Zn", "O", "O", "O", "O", "Al", "Al", "Al", "Al", "O", "O", "O", "O", "Zn", "Zn", "O", "O", "O", "O", "Al", "Al", "Al", "Al", "O", "O", "O", "O", "Zn", "Zn", "O", "O", "O", "O", "Al", "Al", "Al", "Al", "O", "O", "O", "O", "Zn", "Zn", "O", "O", "O", "O", "Al", "Al", "Al", "Al", "O", "O", "O", "O", "Zn", "Au", "Au", "Au", "Au", "Au", "Au", "Au", "Au", "Au", "Au", "Au", "Au", "Au", "Au", "Au", "Au", "Au", "Au", "Au", "Au", "Au", "Au", "Au", "Au", "Au", "Au", "Au", "Au", "Au", "Au", "Au", "Au"], "positions_angstrom": [[-1.383, 1.423, 5.756], [-0.003, 11.272, 5.501], [0.003, 5.433, 5.569], [-0.006, 8.817, 5.57], [0.001, 2.979, 5.5], [-1.391, 9.946, 5.832], [-1.383, 4.301, 5.815], [1.389, 4.306, 5.831], [1.381, 9.949, 5.815], [2.937, 5.52, 5.778], [-2.939, 5.522, 5.758], [2.761, 3.028, 5.777], [-2.764, 3.028, 5.759], [1.392, 1.43, 5.75], [-0.0, 7.126, 6.504], [1.598, 4.288, 7.665], [-4.108, 4.261, 7.643], [4.101, 4.26, 7.666], [-1.594, 4.288, 7.643], [-2.833, 8.549, 7.783], [2.829, 8.551, 7.751], [2.831, 5.701, 7.784], [-2.83, 5.699, 7.75], [-1.552, 7.122, 7.805], [4.068, 7.128, 7.784], [-4.069, 7.121, 7.783], [1.55, 7.128, 7.806], [0.0, 9.976, 8.729], [0.0, 4.276, 8.729], [-2.849, 8.344, 9.678], [2.846, 8.421, 9.64], [-2.848, 5.829, 9.64], [2.847, 5.906, 9.681], [-4.273, 7.117, 9.663], [1.425, 7.132, 9.695], [-1.427, 7.117, 9.694], [-1.43, 1.43, 9.664], [-0.024, 2.674, 9.795], [0.022, 8.382, 9.819], [0.024, 0.173, 9.799], [-0.025, 5.869, 9.821], [2.852, 5.716, 11.807], [-2.852, 4.275, 10.876], [-1.256, 7.207, 11.664], [-1.252, 1.35, 11.645], [1.251, 1.503, 11.648], [1.249, 7.052, 11.664], [0.042, 11.379, 11.638], [-0.041, 5.672, 11.654], [0.036, 8.583, 11.65], [-0.04, 2.875, 11.631], [1.275, 4.274, 11.881], [1.185, 9.979, 11.875], [-1.276, 9.982, 11.887], [-1.185, 4.27, 11.871], [2.845, 2.853, 11.787], [1.54, 15.552, 14.492], [1.531, 12.715, 14.483], [-1.316, 18.409, 14.488], [-1.332, 15.558, 14.472], [-1.321, 12.702, 14.483], [4.368, 15.552, 14.5], [-4.174, 15.558, 14.469], [1.54, 18.397, 14.481], [2.947, 16.994, 16.578], [2.947, 14.137, 16.578], [0.104, 19.843, 16.568], [0.093, 16.987, 16.569], [0.09, 14.144, 16.568], [0.102, 11.289, 16.57], [-2.755, 16.986, 16.559], [-2.755, 14.148, 16.559], [1.519, 15.568, 18.685], [1.519, 12.718, 18.685], [-1.331, 18.418, 18.685], [-1.331, 15.568, 18.685], [-1.331, 12.718, 18.685], [4.37, 15.568, 18.685], [-4.181, 15.568, 18.685], [1.519, 18.418, 18.685], [2.944, 16.993, 20.735], [2.944, 14.143, 20.735], [0.094, 19.844, 20.735], [0.094, 16.993, 20.735], [0.094, 14.143, 20.735], [0.094, 11.293, 20.735], [-2.756, 16.993, 20.735], [-2.756, 14.143, 20.735]]}, "run_times": ["search of a film's placings with PET-MAD (88 atoms): 59 s on 16 vCPUs (Intel Xeon).", "r²SCAN+rVV10 relaxation of a slab, 5 runs (32 to 88 atoms): 50 to 230 s each on 16 vCPUs (AMD EPYC, Intel Xeon).", "r²SCAN+rVV10 levels of a slab (88 atoms): 40 s on 16 vCPUs (AMD EPYC)."]}